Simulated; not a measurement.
{"formula": "Y2Pt6ZnB", "space_group": "R-3m", "property": "relaxed structure and formation energy", "method": {"name": "r²SCAN", "program": "our DFT code", "known_error": "On alloys and other crystals with few anions or none in our tests, it missed measured formation enthalpies by 0.05 eV per atom and volumes by 1.5% on average. Its competing phases and elements may have used any of our builds. Put on one zero, their energies agreed within 0.13 meV per atom in nine of ten, but about one magnetic run in fifty ended in another state."}, "notes": ["A learned potential took the relaxation's first steps, and DFT finished it. No distortion of lower symmetry was looked for, except any that an order of spins or orbitals brings, so the crystal may be unstable against one.", "The values with spin–orbit coupling rest on a further run, with no atom moved. All the others leave it out. In our tests on six compounds, our DFT code and VASP differed by 0.01 eV per atom on average in the coupling's effect on the formation energy.", "The hull is built from a list of measured and predicted phases of these elements, in the same method. Most of those were relaxed by a learned potential and then loosely by DFT, which in a few left the potential's cell as it was.", "In our tests the cohesive energies of 22 transition metals missed by 0.4 eV per atom on average, and a compound carries its elements' errors in proportion.", "The states at the Fermi level are averaged over about 0.1 eV.", "Our list of phases has no other structure of this formula, so none was compared."], "structure": {"cell": {"a": 5.568, "c": 19.557}, "sites": [["Y", "6c", 0, 0, 0.2904], ["Pt", "18h", 0.1625, 0.8375, 0.1007], ["Zn", "3a", 0, 0, 0], ["B", "3b", 0, 0, 0.5]], "relaxed_in": "r²SCAN", "before_relaxation": {"source": "a calculated one from the Alexandria database", "space_group": "R-3m", "cell": {"a": 5.611, "c": 19.738}, "sites": [["Y", "6c", 0, 0, 0.2911], ["Pt", "18h", 0.1626, 0.8374, 0.1009], ["Zn", "3a", 0, 0, 0], ["B", "3b", 0, 0, 0.5]]}}, "values": {"formation_energy_eV_per_atom": -0.954, "energy_above_hull_meV_per_atom": 53, "cohesive_energy_eV_per_atom": 5.95, "band_gap_eV": 0.0, "states_at_fermi_level_per_eV_per_atom": 0.34, "unenhanced_sommerfeld_coefficient_mJ_per_K2_per_mol_of_atoms": 0.81, "density_g_per_cm3": 13.52, "volume_Å3_per_atom": 17.5, "magnetic_order": "none", "formation_energy_with_spin_orbit_eV_per_atom": -0.92, "band_gap_with_spin_orbit_eV": 0.0, "states_at_fermi_level_with_spin_orbit_per_eV_per_atom": 0.36, "dimensions_of_bonding": 3, "is_polar": false, "nearest_neighbours_Å": {"Pt–B": 2.09, "Pt–Zn": 2.52, "Y–Pt": 3.0}, "neighbours": {"Y": "9 Pt (6 at 3.00 and 3 at 3.26 Å), 3 Zn at 3.32 Å and 3 Y at 3.63 Å", "Pt": "1 B at 2.09 Å, 1 Zn at 2.52 Å, 6 Pt (2 at 2.71, 2 at 2.85 and 2 at 3.06 Å) and 3 Y (2 at 3.00 and 1 at 3.26 Å)", "Zn": "6 Pt at 2.52 Å and 6 Y at 3.32 Å [icosahedron]", "B": "6 Pt at 2.09 Å [BPt₆ octahedron, angles 86 to 94°]"}, "lowest_mixture_of_other_formulas": [{"formula": "YPt3B", "space_group": "P4mm", "share_of_atoms": 0.333, "formation_energy_eV_per_atom": -1.007, "structure_is_by_analogy": true}, {"formula": "Y2Pt6B", "space_group": "R-3m", "share_of_atoms": 0.3, "formation_energy_eV_per_atom": -1.05, "structure_is_from": "Alexandria"}, {"formula": "Y6Pt13Zn4", "space_group": "Im-3m", "share_of_atoms": 0.256, "formation_energy_eV_per_atom": -1.118, "structure_is_by_analogy": true}, {"formula": "PtZn", "space_group": "P4/mmm", "share_of_atoms": 0.111, "formation_energy_eV_per_atom": -0.632, "structure_is_from": "the Materials Project"}], "energy_above_that_mixture_meV_per_atom": 53}, "notes_on_the_results": {"notes": ["The formation energy is relative to hcp Y (ferromagnetic in r²SCAN, unlike the real metal; the moments lower that metal by about 40 meV per Y atom), fcc Pt, hcp Zn and α-rhombohedral B.", "No lower state came from starting with parallel spins."]}, "run_times": {"relaxation_and_ground_state": ["The learned potential PET-MAD, first guess at the structure, which DFT may not use (10 atoms): 16 s on 4 vCPUs (AMD EPYC).", "Our DFT code, r²SCAN single point, 5 runs (10 atoms): from 8 s (196 k-points, light settings) to 27 s (675 k-points) on 4 vCPUs (AMD EPYC), summing to 84 s.", "Our DFT code, r²SCAN relaxation (10 atoms, 245 k-points, 6 steps): 10 s on 16 vCPUs (AMD EPYC).", "Our DFT code, r²SCAN single point with band energies (10 atoms, 245 k-points, bands at 154 k-points): 9 s on 16 vCPUs (AMD EPYC).", "Our DFT code, r²SCAN single point with density of states (10 atoms, 128 k-points, 1,024-point k-mesh for the density of states): 21 s on 4 vCPUs (AMD EPYC).", "Our DFT code, r²SCAN+SOC single point with density of states (10 atoms, 128 k-points, 1,024-point k-mesh for the density of states): 25 s on 16 vCPUs (AMD EPYC).", "Together these used 20 vCPU-minutes."]}}